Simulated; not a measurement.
{"formula": "CdGeP2", "space_group": "I-42d", "property": "the gap in a hybrid that is tuned to an exact condition in this crystal", "method": {"name": "an optimally tuned hybrid, starting from the crystal as relaxed in r²SCAN", "program": "Our DFT code; Quantum ESPRESSO 7.5 and the patched development version 8.0dev_s227 for the tuning; Wannier90 4.0.3", "run_in": "an optimally tuned hybrid with spin–orbit coupling", "in_general": "It is a PBE-based variant of Wing et al.'s hybrid (arXiv:2012.03278). Exact exchange has a share 1/ε∞ at long range. At short range it is tuned until removing an electron from a valence Wannier function costs its level's depth. Elements beyond Ni bring spin–orbit coupling. On 16 simple solids' measured cells, ours missed measured gaps by 0.13 eV on average, 0.4 at worst, allowing for omitted zero-point motion. Quantum ESPRESSO gives the energies, Wannier90 the function, pydefect the images' term and our DFT code the bands. Our own scripts find the share and the function's level and spread, and take spin–orbit coupling and off-mesh edges from a simpler hybrid.", "caveats": ["With r²SCAN's permittivity in place of a hybrid's, this version's gaps lay 0.1 eV under the published method's on average in 16 solids, and 0.3 eV under at most."]}, "notes": ["The crystal as relaxed in r²SCAN was calculated, with no atom moved, in a hybrid based on PBE whose share of exact exchange changes smoothly with the distance between electrons, from one value to another, and is half-way at 1.3 Å. That distance, set by a range parameter of 0.2 per bohr, is held fixed. Quantum ESPRESSO and Wannier90 tuned the share, and our DFT code gave the bands."], "values": {"band_gap_by_the_optimally_tuned_hybrid_in_eV": 1.57, "excess_of_the_least_direct_gap_over_the_band_gap_by_the_optimally_tuned_hybrid_in_eV": 0, "tuned_share_of_exact_exchange_at_short_range_in_%": 19.4, "spread_of_the_Wannier_function_that_it's_tuned_on_in_Å²": 3.91}, "structure": {"cell": {"a": 5.76, "c": 10.828}, "sites": [["Cd", "4a", 0, 0, 0], ["Ge", "4b", 0, 0, 0.5], ["P", "8d", 0.2834, 0.25, 0.125]], "relaxed_in": "r²SCAN", "starting_structure": "a measured one from the Crystallography Open Database"}, "notes_on_the_results": {"notes": ["At long range the share is 9.2%, the inverse of the electronic permittivity, which by perturbation theory in r²SCAN is 10.8, the mean of the principal values 10.8, 10.8 and 10.9.", "The share at short range was tuned on a Wannier function of the topmost isolated valence bands (5 per formula unit). Of the functions nearest to P, which make up 95% of the levels near the valence top, it had the highest mean level in a first trial. Its centre is at P, and its spread is 3.91 Å².", "In exact theory, taking an electron out of the highest filled level costs just that level's depth. A solid's bands are too spread out to show whether a hybrid obeys this, so it is asked of the function. In a cell of 40 atoms, with 0.20 eV added for the hole's periodic images, taking the electron out cost 0.01 eV more than the depth at a share of 19%, and 0.06 eV less than the depth at a share of 24%. A straight line through those gives the tuned share, 19.4%. An error of a tenth in the images' term would move that by 1.4 points.", "Band gap in the tuned hybrid, with spin–orbit coupling: 1.57 eV, direct, at Γ. Without the coupling the band gap is the same."]}, "run_times": {"this_calculation": ["Our DFT code, r²SCAN DFPT permittivity and Born charges with their ground state, 2 runs (8 atoms): 2.7 min (147 k-points, 256-point k-mesh for the field's response in a reduced basis) and 15 min (600 k-points, 1,152-point non-uniform k-mesh for the field's response in a reduced basis) on 16 vCPUs (Intel Xeon).", "pydefect, image-charge correction: 2 s on 4 vCPUs (AMD EPYC).", "Our DFT code, PBE-based global hybrid single point with band energies (8 atoms, 75 k-points, bands at 3 k-points): 62 s on 16 vCPUs (Intel Xeon).", "Our DFT code, range-separated hybrid single point (8 atoms, 75 k-points): 14 s on 16 vCPUs (AMD EPYC).", "Our DFT code, r²SCAN+SOC single point with band energies (8 atoms, 32 k-points, with a search for the band edges over many further k-points): 30 s on 16 vCPUs (AMD EPYC).", "Our DFT code, PBE-based global hybrid+SOC single point (8 atoms, 75 k-points): 2.3 min on 16 vCPUs (Intel Xeon)."]}}